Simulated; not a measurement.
{"formula": "CuZnGaSe3", "space_group": "Cm", "property": "point defect", "of": {"defect": "Ga on Zn's site"}, "method": {"name": "HSE06 supercell at one k-point, with the atoms held where r²SCAN left them after a search in PBEsol, and corrected for its size", "program": "VASP 6.6.1, with our DFT code for the band gap and the permittivities, and pydefect 0.10.1 for the correction", "known_error": "This sort of defect wasn't checked systematically, but donors' levels deeper than 0.1 eV were 0.3 eV from measured ones on average, and anion vacancies' 0.5 eV."}, "notes": ["Only the nearest neighbours are listed, so longer bonds may be left out.", "A shallow level's depth isn't the hybrid's own, since the model takes its mass and permittivity from the study in r²SCAN.", "The remaining notes are on the crystal's structure and ground state.", "r²SCAN puts Cu's and Ag's filled d levels too high, so such a compound's gap is typically 0.6 to 1.1 eV too narrow, and can close."], "caution": "Some of these results are doubtful; see the notes after them.", "structure": {"cell": {"a": 13.153, "b": 3.971, "c": 5.63, "beta": 115.33}, "sites": [["Cu", "2a", 0, 0, 0], ["Zn", "2a", 0.3358, 0, 0.3422], ["Ga", "2a", 0.6635, 0, 0.6838], ["Se", "2a", 0.1636, 0, 0.4212], ["Se", "2a", 0.4996, 0, 0.763], ["Se", "2a", 0.8347, 0, 0.0857]], "relaxed_in": "r²SCAN", "starting_structure": "a calculated one from the Materials Project"}, "values": {"host_band_gap_eV": 1.19, "stable_charges": [1, 0], "transition_levels": [{"charges": "+1/0", "above_valence_band_eV": 1.18, "below_conduction_band_eV": 0.01, "kind": "shallow donor"}]}, "ground_state": {"method": "r²SCAN", "program": "our DFT code", "energy_above_hull_meV_per_atom": 15, "magnetic_order": "none"}, "notes_on_the_results": {"notes": ["Charges from +1 to −1 were calculated, in a supercell of 48 atoms whose images lie 9.7 Å apart. There, at one mean-value k-point, away from Γ, VASP relaxed twelve defect structures with PBEsol, and then, with r²SCAN, the best at each charge that the defect held. A relaxation stops, often at its first step in the second functional, once it is predicted to gain under 4 meV more in the first or 8 meV in the second, and that gain is counted. One that runs out of steps may have up to 50 meV left. The size correction (after Kumagai and Oba) uses a static permittivity of 10.3 to 10.9 by axis, from our DFT code's perturbation theory with r²SCAN. That functional gives this crystal a direct gap of only 0.43 eV, so the permittivity is a rough one, from a coarse k-mesh that avoids the points of high symmetry.", "VASP then ran HSE06 on two of the defect's structures and on the perfect cell, with the atoms held. Those are the states that were stable in r²SCAN or might become so, and the hybrid hasn't tested any other charge. The valence-band top is the perfect cell's highest level, moved by r²SCAN's step from its k-point to the true top, and the gap of 1.2 eV is HSE06's by our DFT code.", "As the Fermi level rises through the gap, the defect's charge goes from +1 to 0. (+1/0) is shallow: no deeper state of its electron was found, and a hydrogen-like model with a calculated band mass of 0.12 free-electron masses binds it by roughly 0.014 eV. No negative state was found to be stable in the gap.", "Counting from the valence-band top, the study from r²SCAN's energies, in the same gap, has (+1/0) shallow, about 0.014 eV from the conduction-band bottom by a hydrogen-like model.", "At a charge of +1, it has 4 Se at 2.41 to 2.47 Å, where Zn had 4 Se at 2.43 to 2.49 Å."]}, "run_times": {"this_property": ["Our DFT code, r²SCAN single point (6 atoms, 64 k-points): 9 s on 4 vCPUs (AMD EPYC).", "Our DFT code, HSE06 single point with band energies (6 atoms, 135 k-points, bands at 3 k-points): 2.0 min on 16 vCPUs (AMD EPYC).", "Our DFT code, r²SCAN single point with band energies (6 atoms, 135 k-points, bands at 4 k-points): 13 s on 4 vCPUs (AMD EPYC).", "Our DFT code, r²SCAN DFPT permittivity and Born charges with their ground state (6 atoms, 72 k-points): 1.7 min on 16 vCPUs (AMD EPYC).", "Our DFT code, r²SCAN DFPT Γ-point phonons with their ground state (6 atoms, 72 k-points): 6.8 min on 16 vCPUs (AMD EPYC).", "pydefect, finite-size charge corrections, 18 runs: 2 to 4 s each on 4 vCPUs, summing to 47 s.", "Its runs, timed or not, include those on the perfect crystal, and the semilocal search for the defect's structures."]}}